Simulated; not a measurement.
{"formula": "ZrO2", "space_group": "Pca2_1", "property": "a dopant's or impurity's charge states, levels and formation energy", "of": {"defect": "interstitial Cu"}, "series": ["Guests between the atoms in ZrO2 (Pca2_1)", "Cu between the atoms in different crystals"], "results": {"r²SCAN": {"method": {"name": "r²SCAN supercell at one k-point, searched from several starting structures in PBEsol, corrected for its size, and set against HSE06's band edges, with the energies of the states that are stable or nearly so from a larger supercell of 192 atoms", "program": "VASP 6.6.1 for the supercells and the alignment of the band edges, and our DFT code for the host's permittivities, gap in HSE06 and competing phases, with our own scripts for the search, the relaxations and the size correction", "known_error": "As it's run here, against 10 measured levels of interstitials (all in Si or Ge), this method was 0.08 eV off on average, or 7% of the gap (18% at worst), where guessing mid-gap is 27% off. Any that it didn't find in the gap (2) count as at its edge. That passed our mark. The tests of the method as it's run here weren't blind: the calculation, and our rules for which values count, were refined after results on those cases had been seen, though nothing was fitted to them. Formation energies were checked only for 8 interstitial 3d metals in Si, and were 0.43 eV (16%) from measured ones on average, and mostly too low.", "formation_energies": "They are VASP's, all lowered by 0.05 eV, which is our DFT code's difference from it on single points at a charge of +1, each with its own elements. That is because VASP's PAW files here are lighter. At a charge of +3 the shifted energy still lies about 0.13 eV above our DFT code's."}, "values": {"host_band_gap_in_HSE06_eV": 5.5, "stable_charges": [3, 2, 1, -1], "further_charges_may_be_stable": true, "transition_levels": [{"charges": "+3/+2", "above_valence_band_eV": 0.81, "below_conduction_band_eV": 4.69}, {"charges": "+2/+1", "above_valence_band_eV": 2.02, "below_conduction_band_eV": 3.48}, {"charges": "+1/-1", "above_valence_band_eV": 4.4, "below_conduction_band_eV": 1.1}], "formation_energy_with_fermi_level_at_valence_band_top_eV": {"+3": -2.55, "+2": -1.74, "+1": 0.28, "0": 4.94, "-1": 9.09}, "formation_energy_with_fermi_level_in_mid_gap_eV": 3.03, "growth_for_these_energies": {"favours_the_defect": "most", "chemical_potentials_from_elements_at_0_K_eV": {"Cu": 0.0}, "in_equilibrium_with": ["elemental Cu"]}, "unpaired_electrons": {"+3": 0, "+2": 1, "+1": 0, "-1": 0}, "capture_of_a_carrier": {"charge_before": 2, "captures": "electron", "zero_phonon_line_eV": 3.48, "relaxation_energy_eV": 1.12, "mean_phonon_energy_meV": 64, "huang_rhys_factor": 17.5, "classical_barrier_to_nonradiative_capture_eV": 1.24, "emission_peak_if_radiative_eV": 2.36, "emission_width_at_300_K_eV": 0.69}}, "bader_charges": {"method": "Bader's partition of r²SCAN's density in our DFT code, on VASP's structures and spins, in units of e. They are usually much smaller than formal charges.", "by_the_cell's_charge": {"+3": {"guest": 1.19, "nearest_neighbours": [{"element": "O", "count": 5, "mean_charge": -1.23, "in_the_perfect_crystal": -1.35}]}, "+2": {"guest": 1.04, "nearest_neighbours": [{"element": "O", "count": 5, "mean_charge": -1.3, "in_the_perfect_crystal": -1.35}]}, "+1": {"guest": 0.67, "nearest_neighbours": [{"element": "O", "count": 5, "mean_charge": -1.33, "in_the_perfect_crystal": -1.35}]}, "−1": {"guest": 0.01, "nearest_neighbours": [{"element": "O", "count": 4, "mean_charge": -1.34, "in_the_perfect_crystal": -1.35}]}, "−2": {"guest": -0.1, "nearest_neighbours": [{"element": "Zr", "count": 1, "mean_charge": 2.39, "in_the_perfect_crystal": 2.69}, {"element": "O", "count": 4, "mean_charge": -1.35, "in_the_perfect_crystal": -1.35}]}, "−3": {"guest": -0.27, "nearest_neighbours": [{"element": "Zr", "count": 1, "mean_charge": 2.34, "in_the_perfect_crystal": 2.69}, {"element": "O", "count": 3, "mean_charge": -1.35, "in_the_perfect_crystal": -1.35}]}}}, "second_code": {"method": "Our DFT code repeated the stable states in r²SCAN as single points on VASP's structures and spins, with its own PAW files and its own energies of the elements. It then searched each for a lower electronic state, with the spin free and the atoms held. The structures, the band edges, any change in a larger supercell and any hydrogen-like estimate are taken from the first calculation, so those aren't checked.", "levels_above_valence_band": {"(+3/+2)": {"VASP_eV": 0.81, "dft_eV": 0.87, "difference_as_percent_of_the_gap": 1.1}, "(+2/+1)": {"VASP_eV": 2.02, "dft_eV": 2.09, "difference_as_percent_of_the_gap": 1.3}, "(+1/−1)": {"VASP_eV": 4.4, "dft_eV": 4.41, "difference_as_percent_of_the_gap": 0.2}}, "formation_energy_from_the_elements_in_mid_gap": {"VASP_eV": 3.09, "dft_eV": 3.03, "difference_as_percent": -1.7}, "search_by_charge": {"+3": "It found no state more than 0.05 eV lower.", "+2": "It found no state more than 0.05 eV lower.", "+1": "It found no state more than 0.05 eV lower.", "−1": "It found no state more than 0.05 eV lower.", "−2": "It found no state more than 0.05 eV lower.", "−3": "It found no state more than 0.05 eV lower."}}, "g0w0": {"method": "Our DFT code ran G₀W₀ from r²SCAN, without spin–orbit coupling, on the host's own cell, with a k-mesh of 3×3×3, and on the defect's closed shells, with the supercell's 96 sites and one k-point. A closed shell's quasiparticle gives the level with the atoms held, and our own code corrects that for the cell's size, taking its charge as a point. VASP's energy of the relaxation that follows is added where an electron leaves, and subtracted where one arrives. A level that takes several electrons at once is the mean of its steps. These levels weren't converged in the cell's size or checked against measurements, and a d or f level can depend strongly on the functional from which G₀W₀ starts.", "host's_gap_eV": 5.74, "levels": {"(+3/+2)": {"r²SCAN's_level_as_percent_of_HSE06's_gap": 15, "G₀W₀'s_level_above_its_valence_band_eV": 0.63, "as_percent_of_its_gap": 11, "steps": [{"from_charge": 3, "to_charge": 2, "G₀W₀'s_level_with_the_atoms_held_eV": 1.58, "r²SCAN's_relaxation_energy_eV": 0.88, "change_in_a_larger_supercell_eV": -0.07}]}, "(+2/+1)": {"r²SCAN's_level_as_percent_of_HSE06's_gap": 37, "G₀W₀'s_level_above_its_valence_band_eV": 2.1, "as_percent_of_its_gap": 37, "steps": [{"from_charge": 1, "to_charge": 2, "G₀W₀'s_level_with_the_atoms_held_eV": 1.13, "r²SCAN's_relaxation_energy_eV": 1.02, "change_in_a_larger_supercell_eV": -0.05}]}, "(+1/−1)": {"r²SCAN's_level_as_percent_of_HSE06's_gap": 80, "G₀W₀'s_level_above_its_valence_band_eV": 4.57, "as_percent_of_its_gap": 80, "steps": [{"from_charge": 1, "to_charge": 0, "G₀W₀'s_level_with_the_atoms_held_eV": 5.48, "r²SCAN's_relaxation_energy_eV": 0.53}, {"from_charge": -1, "to_charge": 0, "G₀W₀'s_level_with_the_atoms_held_eV": 3.14, "r²SCAN's_relaxation_energy_eV": 1.07, "change_in_a_larger_supercell_eV": -0.01}]}}}}, "HSE06": {"method": {"name": "HSE06 supercell at one k-point, with the atoms relaxed from where r²SCAN left them after a search in PBEsol, and corrected for its size, with r²SCAN's changes of energy in a larger supercell of 192 atoms", "program": "Our DFT code, after the semilocal runs in VASP 6.6.1, with our own scripts for the search, the relaxations and the size correction", "known_error": "As it's run here, against 9 measured levels of interstitials (all in Si or Ge), this method was 0.13 eV off on average, or 12% of the gap (28% at worst), where guessing mid-gap is 26% off. Any that it didn't find in the gap (2) count as at its edge. That missed our pass mark, since it lacked over a fifth of the levels. It gave no value for 1 more. The tests of the method as it's run here weren't blind: the calculation, and our rules for which values count, were refined after results on those cases had been seen, though nothing was fitted to them."}, "values": {"host_band_gap_eV": 5.53, "stable_charges": [3, 2, 1, -1], "further_charges_may_be_stable": true, "transition_levels": [{"charges": "+3/+2", "above_valence_band_eV": 0.48, "below_conduction_band_eV": 5.05}, {"charges": "+2/+1", "above_valence_band_eV": 2.15, "below_conduction_band_eV": 3.37}, {"charges": "+1/-1", "above_valence_band_eV": 4.53, "below_conduction_band_eV": 0.99}], "capture_of_a_carrier": {"charge_before": 2, "captures": "electron", "zero_phonon_line_eV": 3.37, "relaxation_energy_eV": 1.26, "mean_phonon_energy_meV": 69, "huang_rhys_factor": 18.4, "classical_barrier_to_nonradiative_capture_eV": 0.88, "emission_peak_if_radiative_eV": 2.11, "emission_width_at_300_K_eV": 0.74}}}, "DD-RSH-CAM": {"method": {"name": "DD-RSH-CAM supercell at one k-point, with the atoms relaxed from where r²SCAN left them after a search in PBEsol, and corrected for its size, with r²SCAN's changes of energy in a larger supercell of 192 atoms", "program": "Our DFT code, after the semilocal runs in VASP 6.6.1, with our own scripts for the search, the relaxations and the size correction", "known_error": "As it's run here, against 9 measured levels of interstitials (all in Si or Ge), this method was 0.23 eV off on average, or 20% of the gap (54% at worst), and mostly too high, where guessing mid-gap is 26% off. Any that it didn't find in the gap (2) count as at its edge. That missed our pass mark, since it lacked over a fifth of the levels. It gave no value for 1 more. The tests of the method as it's run here weren't blind: the calculation, and our rules for which values count, were refined after results on those cases had been seen, though nothing was fitted to them."}, "values": {"host_band_gap_eV": 6.48, "stable_charges": [3, 2, 1, -1], "further_charges_may_be_stable": true, "transition_levels": [{"charges": "+3/+2", "above_valence_band_eV": 0.32, "below_conduction_band_eV": 6.15}, {"charges": "+2/+1", "above_valence_band_eV": 3.59, "below_conduction_band_eV": 2.89}, {"charges": "+1/-1", "above_valence_band_eV": 5.27, "below_conduction_band_eV": 1.2}], "capture_of_a_carrier": {"charge_before": 1, "captures": "hole", "zero_phonon_line_eV": 3.59, "relaxation_energy_eV": 1.45, "mean_phonon_energy_meV": 65, "huang_rhys_factor": 22.4, "classical_barrier_to_nonradiative_capture_eV": 0.79, "emission_peak_if_radiative_eV": 2.14, "emission_width_at_300_K_eV": 0.78}}}}, "agreement": "The functionals r²SCAN, HSE06 and DD-RSH-CAM agree that this defect can turn positive (a donor level) or negative (an acceptor level), and that it is stable at a charge of +3, +2, +1 and −1. A level counts here however deep it is, and needn't dope the crystal. Further charges may be stable in each. Of the levels that can be compared, (+2/+1) differs most: r²SCAN, HSE06 and DD-RSH-CAM put it 37%, 39% and 55% of the way up their gaps, and differ by 18% of the gap. These results aren't independent: the hybrids start from r²SCAN's structures and spins, or from each other's, and try no other charge, and r²SCAN takes HSE06's band edges.", "formation_energy_from_the_elements_in_mid_gap": {"about": "The guest comes from its element at 0 K, and any atom that it replaces returns to its own, so no compound limits their chemical potentials. The Fermi level is in the middle of HSE06's gap, and each method has its own lowest charge there. The elements have r²SCAN's structures and magnetic orders in each method, but for weak moments and moves worth under 0.05 eV, and any change that r²SCAN found in a larger supercell is added in each. Unless it's noted otherwise, the r²SCAN and rev-vdW-DF2 values are VASP's, shifted by our DFT code's difference from it on single points in r²SCAN. The HSE06 value comes from the same code and supercells as its levels, with no dispersion forces. The rev-vdW-DF2 value comes from single points in VASP on r²SCAN's structures and spins, at each charge within 0.5 eV of the lowest in r²SCAN. HSE06's and rev-vdW-DF2's formation energies haven't been checked against measurements.", "r²SCAN": {"program": "VASP, shifted towards our DFT code", "charge": 1, "energy_eV": 3.03}, "HSE06": {"program": "our DFT code", "charge": 1, "energy_eV": 2.94, "by_charge_with_fermi_level_at_valence_band_top_eV": {"+3": -2.46, "+2": -1.98, "+1": 0.17, "−1": 9.24}}, "rev-vdW-DF2": {"program": "VASP, shifted towards our DFT code", "charge": 1, "energy_eV": 3.03}, "agreement": {"on_the_sign": "they agree", "spread_eV": 0.09, "spread_as_percent_of_the_mean_size": 3}}, "explaining_quantities": {"about": "These are for the first supercell, and the charges that came out stable, except those whose energy is only an estimate. Each functional relaxes from the last one's structure, and stops once it's predicted to gain under 8 meV more (16 in r²SCAN, after its first step), so distances may be a few hundredths of an Å off its own minimum, or still the last one's. One k-point can split bonds that should be equal, by as much as 6% for a soft centre in a narrow gap, and so a splitting of that size doesn't show a real distortion. A guest's move off its site may be false too. Orbitals are Kohn–Sham ones at the supercell's one k-point, which misses the band edges, and count from that functional's own valence-band top with no correction for the cell's charge, so they aren't transition levels. The nearest atoms needn't all be bonded.", "host_band_edges_on_r²SCAN's_structure_with_the_mean_potentials_aligned": {"r²SCAN": {"valence_band_top_eV": 0.0, "conduction_band_bottom_eV": 4.39}, "HSE06": {"valence_band_top_eV": -0.73, "conduction_band_bottom_eV": 4.77}}, "host_static_permittivity_in_r²SCAN_principal_values": [21.9, 27.6, 28.1], "r²SCAN": {"moments_and_shares": "within VASP's atomic spheres", "by_charge": {"+3": {"nearest_atoms_Å": {"O": [1.81, 1.82, 1.84, 1.87, 2.21]}, "largest_move_of_a_host_atom_Å": 0.33, "the_cell's_moment_μB": 0, "highest_filled_orbital": {"eV": -0.12, "percent_on_the_guest": 2}, "lowest_empty_orbital": {"eV": 0.74, "percent_on_the_guest": 44}}, "+2": {"nearest_atoms_Å": {"O": [1.86, 1.89, 1.96, 1.97, 2.18]}, "largest_move_of_a_host_atom_Å": 0.29, "the_cell's_moment_μB": 1, "moment_on_the_guest_μB": 0.55, "highest_filled_orbital": {"eV": 0.24, "percent_on_the_guest": 37}, "lowest_empty_orbital": {"eV": 1.72, "percent_on_the_guest": 60}}, "+1": {"no_atom_moved_in_this_functional": true, "nearest_atoms_Å": {"O": [1.87, 1.95, 2.13, 2.15, 2.16]}, "largest_move_of_a_host_atom_Å": 0.22, "the_cell's_moment_μB": 0, "highest_filled_orbital": {"eV": 1.34, "percent_on_the_guest": 66}, "lowest_empty_orbital": {"eV": 4.29, "percent_on_the_guest": 7}}, "-1": {"nearest_atoms_Å": {"O": [2.01, 2.04, 2.08, 2.4], "Zr": [2.46]}, "largest_move_of_a_host_atom_Å": 0.78, "the_cell's_moment_μB": 0, "highest_filled_orbital": {"eV": 2.71, "percent_on_the_guest": 26}, "lowest_empty_orbital": {"eV": 4.3, "percent_on_the_guest": 6}}, "-2": {"is_settled": false, "nearest_atoms_Å": {"O": [2.02, 2.03, 2.31, 2.4], "Zr": [2.46]}, "largest_move_of_a_host_atom_Å": 0.75, "the_cell's_moment_μB": 1, "moment_on_the_guest_μB": 0.05, "highest_filled_orbital": {"eV": 3.9, "percent_on_the_guest": 10}, "lowest_empty_orbital": {"eV": 4.29, "percent_on_the_guest": 6}}, "-3": {"is_settled": false, "nearest_atoms_Å": {"O": [2.01, 2.02, 2.38], "Zr": [2.45]}, "largest_move_of_a_host_atom_Å": 0.73, "the_cell's_moment_μB": 0, "highest_filled_orbital": {"eV": 3.88, "percent_on_the_guest": 12}, "lowest_empty_orbital": {"eV": 4.45, "percent_on_the_guest": 0}}}}, "HSE06": {"moments_and_shares": "Hirshfeld's and Voronoi's, in our DFT code", "by_charge": {"+3": {"nearest_atoms_Å": {"O": [1.79, 1.8, 1.81, 1.84, 2.22]}, "largest_move_of_a_host_atom_Å": 0.35, "the_cell's_moment_μB": 0, "highest_filled_orbital": {"eV": -0.14, "percent_on_the_guest": 0}, "lowest_empty_orbital": {"eV": 2.13, "percent_on_the_guest": 42}}, "+2": {"nearest_atoms_Å": {"O": [1.85, 1.89, 1.95, 1.96, 2.18]}, "largest_move_of_a_host_atom_Å": 0.3, "the_cell's_moment_μB": 1, "moment_on_the_guest_μB": 0.65, "highest_filled_orbital": {"eV": -0.02, "percent_on_the_guest": 15}, "lowest_empty_orbital": {"eV": 3.6, "percent_on_the_guest": 60}}, "+1": {"nearest_atoms_Å": {"O": [1.88, 1.97, 2.12, 2.14, 2.16]}, "largest_move_of_a_host_atom_Å": 0.21, "the_cell's_moment_μB": 0, "highest_filled_orbital": {"eV": 1.18, "percent_on_the_guest": 53}, "lowest_empty_orbital": {"eV": 5.44, "percent_on_the_guest": 5}}, "-1": {"nearest_atoms_Å": {"O": [2.01, 2.06, 2.08, 2.38], "Zr": [2.48]}, "largest_move_of_a_host_atom_Å": 0.75, "the_cell's_moment_μB": 0, "highest_filled_orbital": {"eV": 3.24, "percent_on_the_guest": 25}, "lowest_empty_orbital": {"eV": 5.41, "percent_on_the_guest": 6}}, "-2": {"is_settled": false, "nearest_atoms_Å": {"O": [2.03, 2.03, 2.34, 2.37], "Zr": [2.49]}, "largest_move_of_a_host_atom_Å": 0.73, "the_cell's_moment_μB": 1, "moment_on_the_guest_μB": 0.07, "highest_filled_orbital": {"eV": 4.47, "percent_on_the_guest": 12}, "lowest_empty_orbital": {"eV": 5.42, "percent_on_the_guest": 7}}, "-3": {"is_settled": false, "nearest_atoms_Å": {"O": [2.01, 2.03, 2.35], "Zr": [2.45]}, "largest_move_of_a_host_atom_Å": 0.69, "the_cell's_moment_μB": 0, "highest_filled_orbital": {"eV": 4.44, "percent_on_the_guest": 15}, "lowest_empty_orbital": {"eV": 5.59, "percent_on_the_guest": 0}}}}, "DD-RSH-CAM": {"moments_and_shares": "Hirshfeld's and Voronoi's, in our DFT code", "by_charge": {"+3": {"nearest_atoms_Å": {"O": [1.78, 1.79, 1.8, 1.82, 2.23]}, "largest_move_of_a_host_atom_Å": 0.37, "the_cell's_moment_μB": 0, "highest_filled_orbital": {"eV": -0.11, "percent_on_the_guest": 0}, "lowest_empty_orbital": {"eV": 3.66, "percent_on_the_guest": 47}}, "+2": {"nearest_atoms_Å": {"O": [1.87, 1.9, 1.96, 1.98, 2.21]}, "largest_move_of_a_host_atom_Å": 0.35, "the_cell's_moment_μB": 1, "moment_on_the_guest_μB": 0.81, "highest_filled_orbital": {"eV": -0.12, "percent_on_the_guest": 1}, "lowest_empty_orbital": {"eV": 6.42, "percent_on_the_guest": 12}}, "+1": {"nearest_atoms_Å": {"O": [1.91, 2.01, 2.12, 2.14, 2.15]}, "largest_move_of_a_host_atom_Å": 0.22, "the_cell's_moment_μB": 0, "highest_filled_orbital": {"eV": 0.85, "percent_on_the_guest": 44}, "lowest_empty_orbital": {"eV": 6.4, "percent_on_the_guest": 4}}, "-1": {"nearest_atoms_Å": {"O": [2.02, 2.09, 2.1, 2.35], "Zr": [2.5]}, "largest_move_of_a_host_atom_Å": 0.72, "the_cell's_moment_μB": 0, "highest_filled_orbital": {"eV": 3.73, "percent_on_the_guest": 24}, "lowest_empty_orbital": {"eV": 6.35, "percent_on_the_guest": 5}}, "-2": {"is_settled": false, "nearest_atoms_Å": {"O": [2.05, 2.06, 2.32, 2.36], "Zr": [2.49]}, "largest_move_of_a_host_atom_Å": 0.7, "the_cell's_moment_μB": 1, "moment_on_the_guest_μB": 0.07, "highest_filled_orbital": {"eV": 4.87, "percent_on_the_guest": 10}, "lowest_empty_orbital": {"eV": 6.41, "percent_on_the_guest": 5}}, "-3": {"is_settled": false, "nearest_atoms_Å": {"O": [2.01, 2.06, 2.33], "Zr": [2.45]}, "largest_move_of_a_host_atom_Å": 0.66, "the_cell's_moment_μB": 0, "highest_filled_orbital": {"eV": 4.95, "percent_on_the_guest": 14}, "lowest_empty_orbital": {"eV": 6.54, "percent_on_the_guest": 0}}}}}, "structure": {"host": {"relaxed_in": "r²SCAN", "relaxed_by": "our DFT code", "cell": {"a": 5.286, "b": 5.072, "c": 5.097}, "sites": [["Zr", "4a", 0.0306, 0.2335, 0], ["O", "4a", 0.1342, 0.4323, 0.3583], ["O", "4a", 0.2294, 0.9637, 0.7512]], "starting_structure": "a calculated one from the Materials Project"}, "defect_in_r²SCAN": {"supercell_vectors_Å": [[10.572, 0.0, 0.0], [5.286, -10.144, 0.0], [5.286, 0.0, -10.195]], "the_16_nearest_atoms_from_the_guest_by_charge_Å": {"+3": [["O", -1.28, 0.83, -0.97], ["O", 0.89, -1.18, 1.05], ["O", 0.53, -1.13, -1.36], ["O", 0.01, 1.26, 1.38], ["O", 1.4, 1.45, -0.88], ["Zr", 2.55, -0.23, -0.24], ["O", -1.77, -1.64, 1.09], ["Zr", -0.84, -0.33, 2.54], ["Zr", -0.42, 2.67, -0.28], ["Zr", -0.48, -2.77, -0.18], ["O", -2.01, -1.6, -1.48], ["Zr", -0.8, -0.3, -2.89], ["O", -2.55, 0.69, 1.65], ["Zr", -3.14, -0.3, -0.18], ["O", 2.85, 0.74, 1.59], ["O", 0.15, 1.39, -3.49]], "+2": [["O", -1.32, 0.84, -1.01], ["O", 0.92, -1.26, 1.06], ["O", 0.59, -1.21, -1.42], ["O", 0.06, 1.31, 1.47], ["O", 1.39, 1.42, -0.89], ["Zr", 2.52, -0.28, -0.23], ["O", -1.75, -1.66, 1.1], ["Zr", -0.81, -0.32, 2.51], ["Zr", -0.42, 2.63, -0.26], ["Zr", -0.44, -2.76, -0.19], ["O", -2.0, -1.62, -1.47], ["Zr", -0.78, -0.31, -2.86], ["O", -2.52, 0.69, 1.64], ["Zr", -3.11, -0.29, -0.19], ["O", 2.84, 0.72, 1.59], ["O", 0.15, 1.38, -3.49]], "+1": [["O", 1.34, 0.79, -1.04], ["O", -0.92, -1.36, 1.06], ["O", -1.41, 1.34, -0.86], ["O", -0.15, 1.36, 1.66], ["O", -0.73, -1.37, -1.5], ["Zr", -2.49, -0.39, -0.22], ["Zr", 0.38, 2.53, -0.22], ["Zr", 0.74, -0.38, 2.46], ["O", 1.75, -1.77, 1.12], ["Zr", 0.36, -2.78, -0.2], ["Zr", 0.7, -0.39, -2.82], ["O", 1.92, -1.7, -1.47], ["O", 2.47, 0.63, 1.64], ["Zr", 3.02, -0.37, -0.19], ["O", -2.86, 0.63, 1.61], ["O", -0.2, 1.31, -3.48]], "-1": [["O", -0.91, -1.34, -1.19], ["O", 1.32, 1.04, -1.16], ["O", -1.55, 1.28, -0.53], ["O", -1.22, -1.5, 1.43], ["Zr", 0.21, 2.44, 0.2], ["O", -0.36, 1.49, 2.12], ["Zr", -2.61, -0.42, 0.16], ["Zr", 0.48, -0.37, 2.59], ["O", 1.71, -1.7, -1.2], ["Zr", 2.67, -0.36, 0.19], ["Zr", 0.56, -0.37, -2.62], ["Zr", 0.16, -2.72, 0.15], ["O", 1.62, -1.94, 1.48], ["O", 2.3, 0.62, 2.03], ["O", -0.46, 1.28, -3.22], ["O", -3.03, 0.61, 1.98]], "-2, not settled": [["O", -1.22, 1.06, -1.22], ["O", 1.02, -1.24, -1.24], ["O", 1.72, 1.41, -0.63], ["O", 1.29, -1.46, 1.39], ["Zr", -0.1, 2.46, 0.13], ["Zr", -0.41, -0.33, 2.54], ["Zr", -2.6, -0.34, 0.14], ["O", 0.43, 1.54, 2.12], ["Zr", -0.08, -2.66, 0.11], ["Zr", 2.64, -0.35, 0.1], ["O", -1.63, -1.7, -1.27], ["Zr", -0.46, -0.33, -2.66], ["O", -1.56, -1.92, 1.44], ["O", -2.23, 0.64, 1.99], ["O", 0.54, 1.31, -3.3], ["O", 3.09, 0.65, 1.92]], "-3, not settled": [["O", 1.06, -1.16, -1.26], ["O", -1.15, 1.09, -1.25], ["O", 1.32, -1.44, 1.36], ["Zr", -0.01, 2.44, 0.1], ["O", 1.87, 1.57, -0.69], ["Zr", -0.34, -0.27, 2.5], ["Zr", -2.56, -0.32, 0.09], ["Zr", -0.05, -2.62, 0.08], ["Zr", 2.63, -0.25, 0.07], ["O", -1.61, -1.7, -1.33], ["Zr", -0.41, -0.29, -2.68], ["O", 0.45, 1.65, 2.17], ["O", -1.53, -1.9, 1.41], ["O", -2.19, 0.68, 1.95], ["O", 0.6, 1.36, -3.34], ["O", 3.11, 0.7, 1.91]]}}}, "notes": {"on all the methods": ["Charges from +3 to −3 were calculated, in a supercell of 96 atoms whose images lie 10.6 Å apart. There, at one mean-value k-point, away from Γ, VASP relaxed 105 defect structures with PBEsol, and then, with r²SCAN, the best at each charge that the defect held. A relaxation stops, often at its first step in the second functional, once it is predicted to gain under 4 meV more in the first or 8 meV in the second (16 after its first step), and that gain is counted. One that runs out of steps may have up to 50 meV left. The size correction (after Kumagai and Oba) uses a static permittivity of 22 to 28 by axis. Of the structures in PBEsol, 60 began from random places, at charges of +3, +2, +1, 0, −1, −2 and −3. Where PBEsol left other forms near the best there, the lowest few were relaxed in r²SCAN too. Last, eight in PBEsol began from the best structure of a nearby charge. That stage found no clearly lower state that is counted.", "Only its likeliest places and some random ones were calculated, so a lower one may have been missed.", "A guest that takes a host atom's site, and leaves that atom between the others, can count as this defect too, but the search often misses such forms. The values aren't compared with those of the two as separate defects, which may cost less.", "Only the nearest neighbours are listed, so longer bonds may be left out.", "Every value leaves out spin–orbit coupling, which in r²SCAN hardly changes the host's gap.", "The host was relaxed with its symmetry kept. On a coarser k-mesh that both codes took, VASP's gap with the supercell's PAW files differs from our DFT code's in HSE06 by +0.004 eV (+0.1%), and in DD-RSH-CAM by +0.013 eV (+0.2%).", "DD-RSH-CAM's share of exact exchange comes from the electronic permittivity in r²SCAN, and wasn't made self-consistent. Fitted to the screening in the random-phase approximation on r²SCAN's bands, its inverse range is 1.49 Å⁻¹.", "The search can still miss a lower structure. In 91 settled defects of a random sample, twelve further random starting structures at each charge that they held lowered the least energy at some Fermi level by over 0.1 eV in 11, in r²SCAN's first supercell. The median of those falls was 0.4 eV (17% of the gap), and the largest 1.9 eV. Counting unstable charges too, 27 of 424 states fell by over 0.1 eV. This record's values include no such further random structures.", "To scale any error here, 0.1 eV is 1.8% of this crystal's gap in HSE06. The tests and other runs of ours that the methods' notes cite mostly used earlier builds of the programs."], "on r²SCAN": ["Aligned by the mean electrostatic potential, HSE06's valence-band top lies 0.73 eV below r²SCAN's, and its conduction-band bottom 0.38 eV above r²SCAN's, whose gap is 4.39 eV with the supercell's settings. Unless it is said below, a deep level stays put while those edges move, so its depth changes by that edge's shift.", "With r²SCAN, VASP also relaxed the states that are stable or nearly so in a larger supercell, of 192 atoms whose images lie 14.4 Å apart, and corrected them likewise. That changed their energies by +0.11 eV at +3, +0.04 eV at +2, −0.01 eV at +1, −0.01 eV at 0, −0.02 eV at −1, −0.01 eV at −2 and −0.03 eV at −3. The results include those changes, while the structures and the relaxation that follows a capture are the first cell's. Any other charge takes the change of the nearest one that was repeated. Counting from the valence-band top, the first cell alone gave (+3/+2) at 0.88 eV; (+2/+1) at 2.07 eV; (+1/−1) at 4.41 eV; (−1/−2) at 5.02 eV; (−2/−3) at 5.12 eV. Not all of that is settled.", "The level (+1/−1) takes more than one electron at once (negative U), and there the charge 0 lies 0.26 eV higher.", "At a charge of +1, it has 5 O at 1.87 to 2.16 Å. At a charge of +2, with one unpaired electron and 54% of the atoms' spin on one Cu, it has 5 O at 1.86 to 2.18 Å. At a charge of +3, it has 5 O at 1.81 to 2.21 Å. At a charge of −1, it has 4 O at 2.01 to 2.40 Å, and one O atom has moved 0.8 Å away from it. At a charge of −2, with one unpaired electron and 47% of the atoms' spin on two Zr, it has 4 O at 2.02 to 2.40 Å and 1 Zr at 2.46 Å, and one O atom has moved 0.8 Å away from it.", "At a charge of +2 the defect can capture an electron from the conduction-band bottom, which frees 3.48 eV. The atoms then move, by 2.3 amu^½ Å in mass-weighted distance, and give 1.12 eV to phonons, so the emission peaks at 2.36 eV. Of that relaxation, 0.28 eV is the correction for the cell's size, mostly for the ions' polarisation beyond it. The motion and its forces are only those within the cell. By the forces that set off that motion, the phonons' mean energy is 64 meV, and so the Huang–Rhys factor is 17. That makes the band 0.63 eV wide at half its height in the cold, and 0.69 eV at 300 K. The two states' parabolas cross 1.2 eV up, which is the classical barrier to capture without light. Any error in HSE06's gap passes into these energies. Stiff modes rule the phonons' mean energy, so the Huang–Rhys factor is a lower bound. This isn't the light of a transition within Cu's own d or f shells, which wasn't calculated. The electron is taken from its band's edge, though by this method it first traps itself in this crystal, by perhaps 0.28 eV, which would lower the zero-phonon line by as much. In our tests of an earlier version of this method in GaN, emission peaks were 0.15 to 0.9 eV too low, or 4 to 26% of its gap.", "Where Cu has a partly filled d or f shell, its levels are less sure, since r²SCAN misplaces such a shell.", "A charge more negative than −1 would be unusual for this defect, and isn't counted. Its last electrons may be trapped on the host's atoms beside it. Whether a charge more negative than −1 is stable isn't known, since that turns on an energy that this method can't give.", "These numbers aren't settled, and are only for information. With the Fermi level at the valence-band top, the formation energy came out at 14.12 eV at a charge of −2 and 19.22 eV at −3. Counted from the valence-band top, the runs put the level (−1/−2) at 5.03 eV and the level (−2/−3) at 5.10 eV.", "With the Fermi level less than 0.87 eV above the valence-band top its energy is below zero, so it would form until it had pushed the Fermi level back.", "HSE06 often makes so wide a gap too narrow, by a few tenths of an eV or, in the widest, by over 2 eV, so levels may lie further from one edge or both than is given, and one just inside the true gap may be missed. The edges' error also passes into the formation energies of charged states, and of those with a shallow or localised carrier.", "The chemical potentials rest on energies at 0 K in r²SCAN, by our DFT code, of the elements, the host and any competing phases, each relaxed within its symmetry and searched for lower magnetic states in small cells. Those phases were picked from lists of known and predicted crystals by earlier calculations and learned potentials' estimates, so one may have been missed. Unmeasured cells that seem to be only the host with a little of the guest weren't counted.", "No charge more positive than +3 was calculated, though it may reach one, so a level may be missing, and the formation energy too high."], "on HSE06": ["Our DFT code then relaxed the perfect cell and seven of the defect's structures in HSE06, on the same lattice. The perfect cell's atoms moved by up to 0.02 Å, which gained 0.05 eV, and the defect's structures were given the same moves beforehand. The valence-band top and the gap of 5.53 eV are HSE06's by our DFT code for the crystal's own cell, whose atoms were relaxed likewise, but on a k-mesh and with its symmetry kept. That widened the gap by 0.03 eV.", "The study in r²SCAN has these doubts. A charge more negative than −1 would be unusual for this defect, and isn't counted. Its last electrons may be trapped on the host's atoms beside it. Whether a charge more negative than −1 is stable isn't known, since that turns on an energy that this method can't give. The hybrid started only from its structures, so a level beside a charge of −2 isn't settled here either.", "At each structure's end our DFT code searched for a lower electronic state, with the net spin free. The atoms were held in that search, so it can miss a state that is lower only once they have moved. For the states that count it found none more than 0.03 eV lower.", "With r²SCAN, VASP also relaxed the states that are stable or nearly so in a larger supercell, of 192 atoms whose images lie 14.4 Å apart, and corrected them likewise. That changed their energies by +0.11 eV at +3, +0.04 eV at +2, −0.01 eV at +1, −0.01 eV at 0, −0.02 eV at −1, −0.01 eV at −2 and −0.03 eV at −3. HSE06 wasn't run in that cell, and its energies at those charges are given the same changes. Any other charge takes the change of the nearest one that was repeated.", "As the Fermi level rises through the gap, the defect's charge seems to go from +3 to +2, then +1, then −1, then −2, then −3. (+3/+2) lies 0.48 eV above the valence-band top and 5.05 eV below the conduction-band bottom. (+2/+1) lies 2.15 eV above the valence-band top and 3.37 eV below the conduction-band bottom. (+1/−1) lies 4.53 eV above the valence-band top and 0.99 eV below the conduction-band bottom. It takes more than one electron at once (negative U), and there the charge 0 lies 0.25 eV higher. (−1/−2) isn't settled, and came out 5.18 eV above the valence-band top and 0.35 eV below the conduction-band bottom. (−2/−3) isn't settled, and came out 5.26 eV above the valence-band top and 0.27 eV below the conduction-band bottom.", "Counting from the valence-band top, the study from r²SCAN's energies, in HSE06's gap of 5.50 eV on r²SCAN's structure, has (+3/+2) at 0.81 eV; (+2/+1) at 2.02 eV; (+1/−1) at 4.40 eV; (−1/−2) at 5.03 eV; (−2/−3) at 5.10 eV. Not all of that study's levels are settled.", "At a charge of +1, it has 5 O at 1.88 to 2.16 Å. At a charge of +2, with one unpaired electron and 63% of the atoms' spin on one Cu, it has 5 O at 1.85 to 2.18 Å. At a charge of +3, it has 4 O at 1.79 to 1.84 Å. At a charge of −1, it has 4 O at 2.01 to 2.38 Å, and one O atom has moved 0.8 Å away from it. At a charge of −2, with one unpaired electron and 37% of the atoms' spin on one Zr, it has 4 O at 2.03 to 2.37 Å, and one O atom has moved 0.7 Å away from it.", "The defect's own relaxation in HSE06 gained 0.07 eV at +3, 0.03 eV at +2, 0.02 eV at +1, 0.02 eV at 0, 0.02 eV at −1, 0.03 eV at −2 and 0.05 eV at −3.", "At a charge of +2 the defect can capture an electron from the conduction-band bottom, which frees 3.37 eV. The atoms then move, by 2.4 amu^½ Å in mass-weighted distance, and give 1.26 eV to phonons, so the emission peaks at 2.11 eV. Of that relaxation, 0.30 eV is the correction for the cell's size, mostly for the ions' polarisation beyond it. The motion and its forces are only those within the cell. By the forces that set off that motion, the phonons' mean energy is 69 meV, and so the Huang–Rhys factor is 18. That makes the band 0.69 eV wide at half its height in the cold, and 0.74 eV at 300 K. The two states' parabolas cross 0.88 eV up, which is the classical barrier to capture without light. Any error in HSE06's gap passes into these energies. Stiff modes rule the phonons' mean energy, so the Huang–Rhys factor is a lower bound. This isn't the light of a transition within Cu's own d or f shells, which wasn't calculated. This hybrid's light, as it's calculated here, wasn't checked against measurement.", "Where Cu has a partly filled d or f shell, its levels are less sure, since its starting structures and spins come from semilocal functionals, and a hybrid too can misplace such a shell. That near the conduction-band bottom, and at so high a charge, (−2/−3) may not lie in the gap at all, given the error of the correction for the cell's size.", "HSE06 often makes so wide a gap too narrow, by a few tenths of an eV or, in the widest, by over 2 eV, so levels may lie further from one edge or both than is given, and one just inside the true gap may be missed."], "on DD-RSH-CAM": ["Our DFT code then relaxed the perfect cell and seven of the defect's structures in DD-RSH-CAM, on the same lattice. The perfect cell's atoms moved by up to 0.06 Å, which gained 0.20 eV, and the defect's structures were given the same moves beforehand. The valence-band top and the gap of 6.48 eV are DD-RSH-CAM's by our DFT code for the crystal's own cell, whose atoms were relaxed likewise, but on a k-mesh and with its symmetry kept. That widened the gap by 0.08 eV. DD-RSH-CAM's share of exact exchange falls from 100% at short range to 20% at long range, which is the inverse of the crystal's electronic permittivity, and is half way between at 0.3 Å. Where a band edge is made of d levels whose shell isn't full, DD-RSH-CAM's gap can be far too wide: by 1 to 3 eV in the monoxides from MnO to NiO (Liu et al., 2020, J. Phys.: Condens. Matter 32, 015502). In our tests it is 0.7 eV too wide in TiO₂, whose shell is empty, and in LiCoO₂, whose cobalt has no moment, it is 6.5 eV where HSE06 gives 4.2.", "The study in r²SCAN has these doubts. A charge more negative than −1 would be unusual for this defect, and isn't counted. Its last electrons may be trapped on the host's atoms beside it. Whether a charge more negative than −1 is stable isn't known, since that turns on an energy that this method can't give. The hybrid started only from its structures, so a level beside a charge of −2 isn't settled here either.", "At each structure's end our DFT code searched for a lower electronic state, with the net spin free. The atoms were held in that search, so it can miss a state that is lower only once they have moved. For the states that count it found none more than 0.03 eV lower.", "With r²SCAN, VASP also relaxed the states that are stable or nearly so in a larger supercell, of 192 atoms whose images lie 14.4 Å apart, and corrected them likewise. That changed their energies by +0.11 eV at +3, +0.04 eV at +2, −0.01 eV at +1, −0.01 eV at 0, −0.02 eV at −1, −0.01 eV at −2 and −0.03 eV at −3. DD-RSH-CAM wasn't run in that cell, and its energies at those charges are given the same changes. Any other charge takes the change of the nearest one that was repeated.", "As the Fermi level rises through the gap, the defect's charge seems to go from +3 to +2, then +1, then −1, then −2, then −3. (+3/+2) lies 0.32 eV above the valence-band top and 6.15 eV below the conduction-band bottom. (+2/+1) lies 3.59 eV above the valence-band top and 2.89 eV below the conduction-band bottom. (+1/−1) lies 5.27 eV above the valence-band top and 1.20 eV below the conduction-band bottom. It takes more than one electron at once (negative U), and there the charge 0 lies 0.22 eV higher. (−1/−2) isn't settled, and came out 5.83 eV above the valence-band top and 0.65 eV below the conduction-band bottom. (−2/−3) isn't settled, and came out 6.03 eV above the valence-band top and 0.45 eV below the conduction-band bottom.", "Counting from the valence-band top, the study from r²SCAN's energies, in HSE06's gap of 5.5 eV, has (+3/+2) at 0.81 eV; (+2/+1) at 2.02 eV; (+1/−1) at 4.40 eV; (−1/−2) at 5.03 eV; (−2/−3) at 5.10 eV. That puts (+3/+2) 4.69 eV, (+2/+1) 3.48 eV, (+1/−1) 1.09 eV, (−1/−2) 0.47 eV and (−2/−3) 0.40 eV below HSE06's conduction-band bottom. Not all of that study's levels are settled.", "At a charge of +1, it has 5 O at 1.91 to 2.15 Å. At a charge of +2, with one unpaired electron and 77% of the atoms' spin on one Cu, it has 5 O at 1.87 to 2.21 Å. At a charge of +3, it has 4 O at 1.78 to 1.82 Å. At a charge of −1, it has 4 O at 2.02 to 2.35 Å, and one O atom has moved 0.7 Å away from it. At a charge of −2, with one unpaired electron and 44% of the atoms' spin on one Zr, it has 4 O at 2.05 to 2.36 Å and 1 Zr at 2.49 Å, and one O atom has moved 0.7 Å away from it.", "The defect's own relaxation in DD-RSH-CAM gained 0.26 eV at +3, 0.15 eV at +2, 0.06 eV at +1, 0.05 eV at 0, 0.09 eV at −1, 0.12 eV at −2 and 0.12 eV at −3.", "At a charge of +1 the defect can capture a hole from the valence-band top, which frees 3.59 eV. The atoms then move, by 3.1 amu^½ Å in mass-weighted distance, and give 1.45 eV to phonons, so the emission peaks at 2.14 eV. Of that relaxation, 0.36 eV is the correction for the cell's size, mostly for the ions' polarisation beyond it. The motion and its forces are only those within the cell. By the forces that set off that motion, the phonons' mean energy is 65 meV, and so the Huang–Rhys factor is 22. That makes the band 0.72 eV wide at half its height in the cold, and 0.78 eV at 300 K. The two states' parabolas cross 0.79 eV up, which is the classical barrier to capture without light. Any error in DD-RSH-CAM's gap passes into these energies. Stiff modes rule the phonons' mean energy, so the Huang–Rhys factor is a lower bound. This isn't the light of a transition within Cu's own d or f shells, which wasn't calculated. This hybrid's light, as it's calculated here, wasn't checked against measurement.", "Where Cu has a partly filled d or f shell, its levels are less sure, since its starting structures and spins come from semilocal functionals, and a hybrid too can misplace such a shell."]}, "run_times": ["HSE06 single point, with a search for lower states, in our DFT code (96 atoms): 512 s on 8 vCPUs (AMD EPYC).", "HSE06 relaxation, with a search for lower states, in our DFT code, 2 runs (96 to 97 atoms): 405 to 1,205 s each on 8 vCPUs (AMD EPYC, Intel Xeon).", "HSE06 band edges of the host in our DFT code (12 atoms): 16 s on 16 vCPUs (AMD EPYC).", "HSE06 relaxation of the host's own cell in our DFT code (12 atoms): 37 s on 8 vCPUs (AMD EPYC).", "HSE06 band edges of the host in our DFT code (12 atoms): 73 s on 8 vCPUs (Intel Xeon).", "HSE06 relaxation, with a search for lower states, in our DFT code, 7 runs (97 atoms): 18 to 32 s each on one H200.", "DD-RSH-CAM single point, with a search for lower states, in our DFT code (96 atoms): 825 s on 8 vCPUs (AMD EPYC).", "DD-RSH-CAM relaxation, with a search for lower states, in our DFT code, 2 runs (96 to 97 atoms): 855 to 2,161 s each on 8 vCPUs (AMD EPYC).", "DD-RSH-CAM band edges of the host in our DFT code (12 atoms): 26 s on 16 vCPUs (AMD EPYC).", "DD-RSH-CAM relaxation of the host's own cell in our DFT code (12 atoms): 79 s on 8 vCPUs (AMD EPYC).", "DD-RSH-CAM band edges of the host in our DFT code (12 atoms): 36 s on 8 vCPUs (AMD EPYC).", "DD-RSH-CAM relaxation, with a search for lower states, in our DFT code, 7 runs (97 atoms): 34 to 81 s each on one H200.", "HSE06 single point, with a search for lower states, in our DFT code (97 atoms): 10 s on one H200.", "DD-RSH-CAM single point, with a search for lower states, in our DFT code (97 atoms): 32 s on one H200.", "HSE06 single point of a reference in our DFT code (1 atoms): 38 s on 8 vCPUs (AMD EPYC).", "r²SCAN single point, with a search for lower states, in our DFT code, 7 runs (96 to 97 atoms): 58 to 183 s each on 8 vCPUs (AMD EPYC, Intel Xeon).", "r²SCAN single point of a reference in our DFT code (1 atoms): 4 s on 8 vCPUs (AMD EPYC).", "G₀W₀ of the host in our DFT code (12 atoms): 18 s on 16 vCPUs (AMD EPYC).", "G₀W₀ of a doped supercell in our DFT code, 4 runs (97 atoms): 73 to 83 s each on 16 vCPUs (AMD EPYC)."]}